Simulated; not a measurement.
{"formula": "BaIrO3", "space_group": "C2/m", "property": "lattice thermal conductivity", "of": {"temperature_K": 300}, "method": {"name": "harmonic phonons by finite displacements in r²SCAN", "program": "Our DFT code for the forces and phonopy 4.13 for the interpolation, with our own scripts for the force constants and sums", "known_error": "In our tests of r²SCAN, 11 of 136 crystals with a measured structure had an imaginary mode, and in 7 crystals whose lowest mode was at 20i to 73i cm⁻¹, VASP's lay within 9 cm⁻¹ of it."}, "notes": ["Those differ slightly, which adds to the error of any difference between the runs, and can by itself fail a check.", "The electrons are smeared by 0.15 eV, which weakens any anomaly that comes from the Fermi surface.", "The k-points can move a metal's low modes far: in our tests a denser mesh raised one by half in one metal, and made a large imaginary one real in another.", "The spectrum is that of this magnetic state, and weak moments that the real metal lacks could hide an instability.", "The values leave out spin–orbit coupling.", "The remaining notes are on the crystal's structure and ground state.", "A real form can lie above another if it is made at high pressure or temperature. DFT can also misrank two forms, as r²SCAN puts rutile above anatase, and hcp Co above bcc.", "Without a U, r²SCAN can turn an insulating oxide or halide with moments into a metal.", "r²SCAN can give a metal moments that are too large, or that the real one lacks, and can choose the wrong order."], "caution": "Some of these results are doubtful; see the notes after them.", "structure": {"cell": {"a": 10.096, "b": 5.751, "c": 14.898, "beta": 103.36}, "sites": [["Ba", "4i", 0.1342, 0, 0.4265], ["Ba", "4i", 0.2709, 0, 0.7482], ["Ba", "4i", 0.3523, 0, 0.0763], ["Ir", "2a", 0, 0, 0], ["Ir", "2d", 0, 0.5, 0.5], ["Ir", "4i", 0.036, 0, 0.1742], ["Ir", "4i", 0.422, 0, 0.3257], ["O", "4i", 0.1428, 0, 0.9242], ["O", "4i", 0.2139, 0, 0.2705], ["O", "4i", 0.3856, 0, 0.5962], ["O", "8j", 0.0476, 0.2512, 0.762], ["O", "8j", 0.1024, 0.2313, 0.0938], ["O", "8j", 0.1141, 0.2602, 0.5837]], "relaxed_in": "r²SCAN", "starting_structure": "a measured one from the Crystallography Open Database"}, "values": {"conductivity_W_per_m_K": null}, "ground_state": {"method": "r²SCAN", "program": "our DFT code", "energy_above_hull_meV_per_atom": 11, "magnetic_order": "antiferromagnetic", "kind_of_order_is_decided_in_this_method": false}, "notes_on_the_results": {"notes": ["No conductivity was calculated, since the Boltzmann equation needs every phonon to be real.", "There are imaginary modes at 2 of the 6 wavevectors that were calculated. The lowest calculated mode is 48i cm⁻¹ at Γ. It has 95% of its kinetic energy on O. O moves furthest. So in r²SCAN the crystal would distort at 0 K, but that functional can invent such a mode in a magnetic metal. In our test it gave a stable ferromagnet (hcp Co) a mode of about 250i cm⁻¹ in two codes, where PBEsol has a real one at 266 cm⁻¹.", "The remaining notes are on the crystal's structure and ground state.", "The crystal lies 11 meV per atom above another structure of this formula, one from our own calculations in space group Pnma.", "The magnetic order is undecided, since the lowest states are too close to rank with confidence."]}, "run_times": {"this_property": ["Our DFT code, r²SCAN single point, 295 runs (spin-polarised): from 61 s (30 atoms, 120 k-points) to 14 min (60 atoms, 60 k-points) on 16 vCPUs (AMD EPYC), summing to 15 h.", "Our DFT code, r²SCAN single point, 27 runs (60 atoms, 144 k-points, spin-polarised): 52 min to 1.7 h each on 16 vCPUs (AMD EPYC), summing to 28 h.", "phonopy, phonon spectrum and thermal properties from given force constants (30 atoms): 5 s on 4 vCPUs (Intel Xeon).", "phonopy, phonon density of states from given force constants (30 atoms): 3 s on 4 vCPUs (Intel Xeon).", "Together these used 696 vCPU-hours."]}}